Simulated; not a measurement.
{"formula": "C14H18Cl2N2S2", "space_group": "P2_1/c", "property": "orbital make-up of the electronic states", "method": {"name": "r²SCAN+rVV10, with Löwdin's projections of the states", "program": "our DFT code", "known_error": "In our tests on 61 crystals, our DFT code and VASP agreed within 0.05 eV on a centre and 1 point on a share nine times in ten, but another choice of orbitals often changes a share by 10 to 60% of itself, and typically moves a centre by 0.1 eV, or by 0.3 for an early metal's d and 0.7 for a metal's p."}, "notes": ["Our DFT code projects the states on free atoms' orbitals, made orthogonal by Löwdin's method, and our own script averages over energy, so counts and shares are approximate.", "A shell's centre is the mean energy of the middle 80% of its filled states, over all its element's atoms, and its marks are the means around their 10% and 90% points. Its count includes its share of the bonds, so a formally empty shell has one too.", "Energies are from the valence-band top, and states are counted down to −12 eV. A shell may have gaps between its marks, so its centre is a mean and needn't be a level. Weight in a distant band can pull a mark far out, and the centre too.", "The shares of the highest filled and the lowest empty state are means over any states that are degenerate with them. Those within 0.3 eV can differ, since a flatter band nearby can outweigh that state.", "The rest of the states lies in shells that aren't named, such as most elements' outer s, or in no orbital, as between the atoms.", "The remaining notes are on the crystal's structure and ground state.", "In a crystal of molecules, the gap in r²SCAN+rVV10 was typically 35 to 45% narrower than by G₀W₀ in our tests."], "caution": "Some of these results are doubtful; see the notes after them.", "values": {"filled_shells": {"C 2p": {"electrons_per_atom": 2.8, "centre_eV": -5.49, "lower_mark_eV": -9.8, "upper_mark_eV": -2.2}, "H 1s": {"electrons_per_atom": 0.6, "centre_eV": -6.1, "lower_mark_eV": -10.2, "upper_mark_eV": -3.4}, "N 2p": {"electrons_per_atom": 3.5, "centre_eV": -7.16, "lower_mark_eV": -11.6, "upper_mark_eV": -2.7}, "S 3p": {"electrons_per_atom": 4.0, "centre_eV": -2.11, "lower_mark_eV": -6.0, "upper_mark_eV": -0.1}, "Cl 3p": {"electrons_per_atom": 5.7, "centre_eV": -0.88, "lower_mark_eV": -1.3, "upper_mark_eV": -0.7}}, "shares_within_0.3_eV_of_the_valence_band_top_percent": {"S 3p": 79, "C 2p": 8, "Cl 3p": 6, "H 1s": 3, "N 2p": 1, "the rest": 2}, "shares_within_0.3_eV_of_the_conduction_band_bottom_percent": {"C 2p": 70, "N 2p": 21, "S 3p": 4, "H 1s": 1, "Cl 3p": 1, "the rest": 5}, "shares_of_the_highest_filled_state_percent": {"S 3p": 79, "C 2p": 8, "Cl 3p": 5, "H 1s": 4, "N 2p": 1, "the rest": 2}, "shares_of_the_lowest_empty_state_percent": {"C 2p": 69, "N 2p": 20, "S 3p": 4, "H 1s": 1, "Cl 3p": 1, "the rest": 5}}, "structure": {"cell": {"a": 7.814, "b": 7.653, "c": 14.711, "beta": 109.57}, "sites": [["C", "4e", 0.0563, 0.054, 0.0428], ["C", "4e", 0.1305, 0.7171, 0.6781], ["C", "4e", 0.2962, 0.1481, 0.7144], ["C", "4e", 0.3311, 0.6961, 0.7113], ["C", "4e", 0.3784, 0.1936, 0.811], ["C", "4e", 0.4039, 0.1289, 0.6575], ["C", "4e", 0.4347, 0.7168, 0.6516], ["H", "4e", 0.0191, 0.1921, 0.0336], ["H", "4e", 0.0837, 0.6992, 0.1145], ["H", "4e", 0.0865, 0.7247, 0.2343], ["H", "4e", 0.1507, 0.1278, 0.6829], ["H", "4e", 0.2011, 0.0428, 0.053], ["H", "4e", 0.2963, 0.2131, 0.8567], ["H", "4e", 0.336, 0.6301, 0.8489], ["H", "4e", 0.3517, 0.0924, 0.5817], ["H", "4e", 0.3677, 0.7564, 0.5772], ["N", "4e", 0.416, 0.6532, 0.8044], ["S", "4e", 0.0164, 0.5057, 0.6529], ["Cl", "4e", 0.1888, 0.5642, 0.9276]], "relaxed_in": "r²SCAN+rVV10", "starting_structure": "a measured one from the Crystallography Open Database"}, "ground_state": {"method": "r²SCAN+rVV10", "program": "our DFT code", "energy_above_hull_meV_per_atom": 168, "magnetic_order": "none"}, "notes_on_the_results": {"notes": ["What a shell has below the lowest energy that is counted, as in the 2s bands of N, O and F, is left out, so its count can be short. That limit may run through a band here, so the marks and centres of H 1s and N 2p may depend on it."]}, "run_times": {"this_property": ["Our DFT code, r²SCAN+rVV10 single point with density of states (76 atoms, 48 k-points, 256-point k-mesh for the density of states): 1.8 min on 16 vCPUs (AMD EPYC)."]}}